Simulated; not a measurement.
{"material": "amorphous Sr₀.₇Ga₀.₃O₁.₁₅ on GaN", "family": "amorphous insulators on GaN and silicon carbide", "design": {"channel": "GaN", "host": "Sr", "guest": "Ga", "share": 0.3, "nitrogen": 0}, "what": "one periodic stack of amorphous Sr₀.₇Ga₀.₃O₁.₁₅ and GaN(0001), with two interfaces", "formula": "Ga136Sr37H18N120O70", "method": "Quenched from the melt with the learned potential PET-MAD, and partly relaxed in r²SCAN with the channel's inner planes held. The barriers use this stack's line-up, HSE06 edges for the channel, and dielectric-dependent PBE0 edges for the vibrating glass. The channel is two mirrored halves, whose backs are capped with hydrogen and face each other across a gap.", "check_against_measurements": {"summary": "Barriers for holes were compared with 18 photoemission values from three groups, mostly of simple oxides on GaN. A change of insulator within one group's values was 0.63 eV off, against 1.03 eV for predicting no change, but among the metal oxides alone it was hardly better than predicting no change. Barriers for electrons failed the same check (1.6 eV off, no better than no change), and oxynitrides, the interface's own dipole and the other properties are unchecked.", "properties": {"barrier for holes": {"bar": "missed, with an error in a change of 0.63 eV, where 0.5 was allowed and predicting no change gives 1.03", "least_change_taken_as_resolved": "0.65 eV"}}, "failed": {"barrier for electrons": "an error in a change of 1.63 eV, against a bar of 0.50 and 1.60 for predicting no change"}}, "known_limit": "Against 12 measured cases on GaN and SiC, ten of this method's conduction edges were within about 0.8 eV, as often high as low. MgO's was about 3 eV too low, and that of an oxide of Al and Ti 1.5 eV too high. So a change in the barrier for electrons between insulators was no better than predicting none.", "caveats": ["By our own rule, a cell is partly crystallised if its cations' strongest Bragg peak is over half a perfect crystal's. Glassy ones have 0.15 to 0.4 of it, and some lie between.", "The hybrid's gaps of these glasses can miss those of real films by about 2 eV either way. Silica's is 9.9 eV against a measured 8.9 (Afanas'ev and Stesmans, 2000), and MgO's barriers on GaN are 2.3 eV for holes and 0.1 for electrons, against a measured 1.2 and 2.8 (Supardan and colleagues, 2019)."], "quench_ps": 13.8, "partly_crystallised": false, "strongest_bragg_peak_of_the_cations": 0.184, "barriers_ev": {"electrons": 1.431, "holes": 0.411}, "r2scan_gap_at_one_k_point_ev": 1.63, "largest_force_left_ev_angstrom": 0.172, "structure_from_learned_potential": {"lattice_angstrom": [[9.567, 5.524, 0.0], [-9.567, 5.524, 0.0], [0.0, 0.0, 50.59]], "sites_fractional": [["Ga", 0.9971, 0.5136, 0.5527], ["Ga", 0.1448, 0.8098, 0.5518], ["Ga", 0.0076, 0.9997, 0.5565], ["Ga", 0.1634, 0.3305, 0.5579], ["Ga", 0.3341, 0.6683, 0.5569], ["Ga", 0.3402, 0.1684, 0.5583], ["Ga", 0.5096, 0.5088, 0.5591], ["Ga", 0.6828, 0.8445, 0.5564], ["Ga", 0.4921, 0.9894, 0.5474], ["Ga", 0.6744, 0.3237, 0.5558], ["Ga", 0.8488, 0.6653, 0.5482], ["Ga", 0.8271, 0.1859, 0.5555], ["N", 0.173, 0.6634, 0.5396], ["N", 0.3217, 0.9882, 0.544], ["N", 0.1737, 0.1691, 0.5437], ["N", 0.3364, 0.4999, 0.5448], ["N", 0.5062, 0.8289, 0.5425], ["N", 0.5088, 0.3366, 0.545], ["N", 0.6777, 0.6717, 0.5432], ["N", 0.8447, 0.0188, 0.544], ["N", 0.6542, 0.1556, 0.5391], ["N", 0.8252, 0.4893, 0.5391], ["N", 0.0012, 0.8399, 0.5383], ["N", 0.0024, 0.3433, 0.5433], ["Ga", 0.1681, 0.6658, 0.5021], ["Ga", 0.3301, 0.9997, 0.5032], ["Ga", 0.1677, 0.1673, 0.5047], ["Ga", 0.3334, 0.4992, 0.5052], ["Ga", 0.5006, 0.8302, 0.503], ["Ga", 0.5017, 0.3347, 0.5052], ["Ga", 0.6661, 0.6665, 0.5038], ["Ga", 0.8356, 0.0032, 0.5046], ["Ga", 0.6671, 0.167, 0.5015], ["Ga", 0.832, 0.4973, 0.5014], ["Ga", 0.0006, 0.8357, 0.5011], ["Ga", 0.0014, 0.3345, 0.5041], ["N", 0.0, 0.5, 0.4906], ["N", 0.1667, 0.8333, 0.4906], ["N", 0.0, 0.0, 0.4906], ["N", 0.1667, 0.3333, 0.4906], ["N", 0.3333, 0.6667, 0.4906], ["N", 0.3333, 0.1667, 0.4906], ["N", 0.5, 0.5, 0.4906], ["N", 0.6667, 0.8333, 0.4906], ["N", 0.5, 0.0, 0.4906], ["N", 0.6667, 0.3333, 0.4906], ["N", 0.8333, 0.6667, 0.4906], ["N", 0.8333, 0.1667, 0.4906], ["Ga", 0.0, 0.5, 0.4519], ["Ga", 0.1667, 0.8333, 0.4519], ["Ga", 0.0, 0.0, 0.4519], ["Ga", 0.1667, 0.3333, 0.4519], ["Ga", 0.3333, 0.6667, 0.4519], ["Ga", 0.3333, 0.1667, 0.4519], ["Ga", 0.5, 0.5, 0.4519], ["Ga", 0.6667, 0.8333, 0.4519], ["Ga", 0.5, 0.0, 0.4519], ["Ga", 0.6667, 0.3333, 0.4519], ["Ga", 0.8333, 0.6667, 0.4519], ["Ga", 0.8333, 0.1667, 0.4519], ["N", 0.1667, 0.6667, 0.4393], ["N", 0.3333, 1.0, 0.4393], ["N", 0.1667, 0.1667, 0.4393], ["N", 0.3333, 0.5, 0.4393], ["N", 0.5, 0.8333, 0.4393], ["N", 0.5, 0.3333, 0.4393], ["N", 0.6667, 0.6667, 0.4393], ["N", 0.8333, 1.0, 0.4393], ["N", 0.6667, 0.1667, 0.4393], ["N", 0.8333, 0.5, 0.4393], ["N", 0.0, 0.8333, 0.4393], ["N", 1.0, 0.3333, 0.4393], ["Ga", 0.1667, 0.6667, 0.4006], ["Ga", 0.3333, 1.0, 0.4006], ["Ga", 0.1667, 0.1667, 0.4006], ["Ga", 0.3333, 0.5, 0.4006], ["Ga", 0.5, 0.8333, 0.4006], ["Ga", 0.5, 0.3333, 0.4006], ["Ga", 0.6667, 0.6667, 0.4006], ["Ga", 0.8333, 1.0, 0.4006], ["Ga", 0.6667, 0.1667, 0.4006], ["Ga", 0.8333, 0.5, 0.4006], ["Ga", 0.0, 0.8333, 0.4006], ["Ga", 1.0, 0.3333, 0.4006], ["N", 0.0, 0.5, 0.3879], ["N", 0.1667, 0.8333, 0.3879], ["N", 0.0, 0.0, 0.3879], ["N", 0.1667, 0.3333, 0.3879], ["N", 0.3333, 0.6667, 0.3879], ["N", 0.3333, 0.1667, 0.3879], ["N", 0.5, 0.5, 0.3879], ["N", 0.6667, 0.8333, 0.3879], ["N", 0.5, 0.0, 0.3879], ["N", 0.6667, 0.3333, 0.3879], ["N", 0.8333, 0.6667, 0.3879], ["N", 0.8333, 0.1667, 0.3879], ["Ga", 0.0, 0.5, 0.3493], ["Ga", 0.1667, 0.8333, 0.3493], ["Ga", 0.0, 0.0, 0.3493], ["Ga", 0.1667, 0.3333, 0.3493], ["Ga", 0.3333, 0.6667, 0.3493], ["Ga", 0.3333, 0.1667, 0.3493], ["Ga", 0.5, 0.5, 0.3493], ["Ga", 0.6667, 0.8333, 0.3493], ["Ga", 0.5, 0.0, 0.3493], ["Ga", 0.6667, 0.3333, 0.3493], ["Ga", 0.8333, 0.6667, 0.3493], ["Ga", 0.8333, 0.1667, 0.3493], ["N", 0.1667, 0.6667, 0.3366], ["N", 0.3333, 1.0, 0.3366], ["N", 0.1667, 0.1667, 0.3366], ["N", 0.3333, 0.5, 0.3366], ["N", 0.5, 0.8333, 0.3366], ["N", 0.5, 0.3333, 0.3366], ["N", 0.6667, 0.6667, 0.3366], ["N", 0.8333, 1.0, 0.3366], ["N", 0.6667, 0.1667, 0.3366], ["N", 0.8333, 0.5, 0.3366], ["N", 0.0, 0.8333, 0.3366], ["N", 1.0, 0.3333, 0.3366], ["H", 0.3333, 1.0, 0.3164], ["H", 0.1667, 0.1667, 0.3164], ["H", 0.3333, 0.5, 0.3164], ["H", 0.5, 0.8333, 0.3164], ["H", 0.6667, 0.6667, 0.3164], ["H", 0.6667, 0.1667, 0.3164], ["H", 0.8333, 0.5, 0.3164], ["H", 0.0, 0.8333, 0.3164], ["H", 1.0, 0.3333, 0.3164], ["Ga", 0.0155, 0.5245, 0.999], ["Ga", 0.1638, 0.8137, 0.9999], ["Ga", 0.9991, 0.9998, 0.0059], ["Ga", 0.1722, 0.3418, 0.9989], ["Ga", 0.3549, 0.6687, 0.0043], ["Ga", 0.3231, 0.1568, 0.9976], ["Ga", 0.5037, 0.5183, 0.0029], ["Ga", 0.6527, 0.8183, 0.0019], ["Ga", 0.5011, 0.004, 0.998], ["Ga", 0.6669, 0.3395, 0.9991], ["Ga", 0.8377, 0.6713, 0.9972], ["Ga", 0.8325, 0.1752, 0.9981], ["N", 0.1861, 0.6667, 0.0155], ["N", 0.3287, 0.993, 0.011], ["N", 0.1636, 0.1696, 0.0126], ["N", 0.333, 0.4964, 0.0159], ["N", 0.506, 0.8459, 0.0144], ["N", 0.4943, 0.3371, 0.0101], ["N", 0.6773, 0.6695, 0.0149], ["N", 0.8274, 0.9976, 0.0098], ["N", 0.6655, 0.1715, 0.0123], ["N", 0.8384, 0.5059, 0.0113], ["N", 0.0049, 0.8344, 0.0121], ["N", 0.0024, 0.3426, 0.0104], ["Ga", 0.1684, 0.6662, 0.0528], ["Ga", 0.333, 0.9987, 0.0503], ["Ga", 0.1686, 0.1692, 0.0516], ["Ga", 0.3326, 0.499, 0.0532], ["Ga", 0.5004, 0.8359, 0.0525], ["Ga", 0.4992, 0.3334, 0.0503], ["Ga", 0.6687, 0.6668, 0.0525], ["Ga", 0.8311, 0.0003, 0.0513], ["Ga", 0.6661, 0.1671, 0.0507], ["Ga", 0.8338, 0.5005, 0.0504], ["Ga", 0.0003, 0.8314, 0.0516], ["Ga", 0.0008, 0.3355, 0.05], ["N", 0.0, 0.5, 0.064], ["N", 0.1667, 0.8333, 0.064], ["N", 0.0, 0.0, 0.064], ["N", 0.1667, 0.3333, 0.064], ["N", 0.3333, 0.6667, 0.064], ["N", 0.3333, 0.1667, 0.064], ["N", 0.5, 0.5, 0.064], ["N", 0.6667, 0.8333, 0.064], ["N", 0.5, 0.0, 0.064], ["N", 0.6667, 0.3333, 0.064], ["N", 0.8333, 0.6667, 0.064], ["N", 0.8333, 0.1667, 0.064], ["Ga", 0.0, 0.5, 0.1027], ["Ga", 0.1667, 0.8333, 0.1027], ["Ga", 0.0, 0.0, 0.1027], ["Ga", 0.1667, 0.3333, 0.1027], ["Ga", 0.3333, 0.6667, 0.1027], ["Ga", 0.3333, 0.1667, 0.1027], ["Ga", 0.5, 0.5, 0.1027], ["Ga", 0.6667, 0.8333, 0.1027], ["Ga", 0.5, 0.0, 0.1027], ["Ga", 0.6667, 0.3333, 0.1027], ["Ga", 0.8333, 0.6667, 0.1027], ["Ga", 0.8333, 0.1667, 0.1027], ["N", 0.1667, 0.6667, 0.1153], ["N", 0.3333, 1.0, 0.1153], ["N", 0.1667, 0.1667, 0.1153], ["N", 0.3333, 0.5, 0.1153], ["N", 0.5, 0.8333, 0.1153], ["N", 0.5, 0.3333, 0.1153], ["N", 0.6667, 0.6667, 0.1153], ["N", 0.8333, 1.0, 0.1153], ["N", 0.6667, 0.1667, 0.1153], ["N", 0.8333, 0.5, 0.1153], ["N", 0.0, 0.8333, 0.1153], ["N", 1.0, 0.3333, 0.1153], ["Ga", 0.1667, 0.6667, 0.154], ["Ga", 0.3333, 1.0, 0.154], ["Ga", 0.1667, 0.1667, 0.154], ["Ga", 0.3333, 0.5, 0.154], ["Ga", 0.5, 0.8333, 0.154], ["Ga", 0.5, 0.3333, 0.154], ["Ga", 0.6667, 0.6667, 0.154], ["Ga", 0.8333, 1.0, 0.154], ["Ga", 0.6667, 0.1667, 0.154], ["Ga", 0.8333, 0.5, 0.154], ["Ga", 0.0, 0.8333, 0.154], ["Ga", 1.0, 0.3333, 0.154], ["N", 0.0, 0.5, 0.1667], ["N", 0.1667, 0.8333, 0.1667], ["N", 0.0, 0.0, 0.1667], ["N", 0.1667, 0.3333, 0.1667], ["N", 0.3333, 0.6667, 0.1667], ["N", 0.3333, 0.1667, 0.1667], ["N", 0.5, 0.5, 0.1667], ["N", 0.6667, 0.8333, 0.1667], ["N", 0.5, 0.0, 0.1667], ["N", 0.6667, 0.3333, 0.1667], ["N", 0.8333, 0.6667, 0.1667], ["N", 0.8333, 0.1667, 0.1667], ["Ga", 0.0, 0.5, 0.2054], ["Ga", 0.1667, 0.8333, 0.2054], ["Ga", 0.0, 0.0, 0.2054], ["Ga", 0.1667, 0.3333, 0.2054], ["Ga", 0.3333, 0.6667, 0.2054], ["Ga", 0.3333, 0.1667, 0.2054], ["Ga", 0.5, 0.5, 0.2054], ["Ga", 0.6667, 0.8333, 0.2054], ["Ga", 0.5, 0.0, 0.2054], ["Ga", 0.6667, 0.3333, 0.2054], ["Ga", 0.8333, 0.6667, 0.2054], ["Ga", 0.8333, 0.1667, 0.2054], ["N", 0.1667, 0.6667, 0.218], ["N", 0.3333, 1.0, 0.218], ["N", 0.1667, 0.1667, 0.218], ["N", 0.3333, 0.5, 0.218], ["N", 0.5, 0.8333, 0.218], ["N", 0.5, 0.3333, 0.218], ["N", 0.6667, 0.6667, 0.218], ["N", 0.8333, 1.0, 0.218], ["N", 0.6667, 0.1667, 0.218], ["N", 0.8333, 0.5, 0.218], ["N", 0.0, 0.8333, 0.218], ["N", 1.0, 0.3333, 0.218], ["H", 0.3333, 1.0, 0.2382], ["H", 0.1667, 0.1667, 0.2382], ["H", 0.3333, 0.5, 0.2382], ["H", 0.5, 0.8333, 0.2382], ["H", 0.6667, 0.6667, 0.2382], ["H", 0.6667, 0.1667, 0.2382], ["H", 0.8333, 0.5, 0.2382], ["H", 0.0, 0.8333, 0.2382], ["H", 1.0, 0.3333, 0.2382], ["O", 0.1464, 0.7089, 0.7074], ["Sr", 0.2857, 0.7392, 0.6676], ["O", 0.4244, 0.3182, 0.6667], ["Sr", 0.5151, 0.7606, 0.6187], ["O", 0.3478, 0.2831, 0.8373], ["O", 0.6577, 0.2792, 0.849], ["Sr", 0.4915, 0.602, 0.7405], ["Ga", 0.0093, 0.0302, 0.8932], ["O", 0.294, 0.5304, 0.6465], ["Sr", 0.6348, 0.2089, 0.6318], ["Sr", 0.2169, 0.1513, 0.8014], ["O", 0.0794, 0.6755, 0.9716], ["Ga", 0.2451, 0.8644, 0.7963], ["Ga", 0.5248, 0.145, 0.779], ["O", 0.8193, 0.6916, 0.9625], ["Sr", 0.5157, 0.4839, 0.8121], ["O", 0.3147, 0.4208, 0.9095], ["Ga", 0.4815, 0.5672, 0.897], ["Sr", 0.8377, 0.9966, 0.8383], ["Sr", 0.1789, 0.939, 0.7365], ["O", 0.9966, 0.6645, 0.5763], ["Sr", 0.4815, 0.9463, 0.9025], ["O", 0.1173, 0.8873, 0.8176], ["Ga", 0.8393, 0.2641, 0.6825], ["O", 0.3336, 0.0333, 0.7778], ["Sr", 0.4618, 0.7511, 0.8471], ["O", 0.4975, 0.735, 0.9087], ["O", 0.45, 0.7962, 0.7431], ["O", 0.7778, 0.2835, 0.5823], ["Sr", 0.7142, 0.787, 0.9351], ["O", 0.1298, 0.307, 0.5939], ["Sr", 0.0722, 0.584, 0.819], ["Sr", 0.2115, 0.93, 0.612], ["Ga", 0.9623, 0.5684, 0.7079], ["O", 0.4021, 0.0146, 0.8624], ["O", 0.6557, 0.7667, 0.8197], ["O", 0.263, 0.4312, 0.7223], ["O", 0.5403, 0.8276, 0.6746], ["O", 0.9213, 0.8862, 0.8694], ["O", 0.7161, 0.0447, 0.635], ["Sr", 0.8018, 0.7038, 0.6059], ["O", 0.37, 0.1619, 0.5935], ["O", 0.6276, 0.5506, 0.9127], ["O", 0.6539, 0.3318, 0.9628], ["O", 0.1967, 0.0711, 0.8957], ["Sr", 0.2721, 0.6017, 0.9362], ["Sr", 0.891, 0.0189, 0.7361], ["Ga", 0.56, 0.0824, 0.842], ["O", 0.8382, 0.0926, 0.6894], ["Sr", 0.8306, 0.521, 0.9319], ["O", 0.8108, 0.5593, 0.8221], ["Sr", 0.5425, 0.3033, 0.7107], ["O", 0.3247, 0.7665, 0.8104], ["Ga", 0.7208, 0.9477, 0.6639], ["O", 0.9446, 0.8506, 0.7166], ["O", 0.6566, 0.2173, 0.6828], ["O", 0.1658, 0.5656, 0.8613], ["O", 0.7392, 0.7567, 0.7564], ["O", 0.07, 0.6932, 0.6399], ["O", 0.8632, 0.5919, 0.6812], ["O", 0.6511, 0.0087, 0.8613], ["Ga", 0.9004, 0.5336, 0.6492], ["Sr", 0.4182, 0.3533, 0.9439], ["O", 0.071, 0.3693, 0.7678], ["O", 0.285, 0.1255, 0.9628], ["Sr", 0.1498, 0.8799, 0.8644], ["O", 0.3332, 0.0691, 0.7017], ["O", 0.8849, 0.3539, 0.8057], ["O", 0.1086, 0.7349, 0.7736], ["O", 0.8337, 0.0773, 0.7796], ["Ga", 0.7947, 0.684, 0.7282], ["Sr", 0.2001, 0.3542, 0.8609], ["Sr", 0.5214, 0.9862, 0.709], ["O", 0.4925, 0.5553, 0.8613], ["Sr", 0.1375, 0.9233, 0.9362], ["O", 0.5749, 0.0654, 0.8065], ["O", 0.5973, 0.1602, 0.7457], ["O", 0.7913, 0.8302, 0.6501], ["Sr", 0.7598, 0.6427, 0.8636], ["O", 0.7135, 0.8604, 0.5915], ["O", 0.373, 0.0024, 0.6481], ["Ga", 0.963, 0.242, 0.7944], ["O", 0.5284, 0.5439, 0.595], ["O", 0.6543, 0.1972, 0.914], ["Sr", 0.6259, 0.5713, 0.6654], ["O", 0.0303, 0.4574, 0.9173], ["O", 0.8651, 0.5676, 0.7388], ["Sr", 0.2084, 0.6221, 0.7465], ["O", 0.6302, 0.5602, 0.7115], ["Sr", 0.9269, 0.07, 0.6156], ["Sr", 0.0298, 0.2439, 0.933], ["Sr", 0.8321, 0.3459, 0.7551], ["O", 0.5179, 0.0028, 0.9618], ["O", 0.8249, 0.1861, 0.9621], ["O", 0.9267, 0.3765, 0.652], ["Sr", 0.2064, 0.3416, 0.6789], ["O", 0.6068, 0.3301, 0.7904], ["O", 0.2185, 0.385, 0.9645], ["Sr", 0.8313, 0.2779, 0.8805], ["O", 0.9498, 0.9812, 0.9282], ["O", 0.0488, 0.2158, 0.8224], ["Sr", 0.1202, 0.5064, 0.6147], ["O", 0.3596, 0.4103, 0.7754], ["O", 0.0169, 0.9463, 0.5906], ["O", 0.5045, 0.6695, 0.9773], ["Sr", 0.434, 0.2421, 0.8744], ["O", 0.9399, 0.3889, 0.71], ["O", 0.1561, 0.0936, 0.6519], ["O", 0.1286, 0.1345, 0.7521], ["O", 0.74, 0.4931, 0.6319], ["O", 0.9847, 0.1792, 0.8847], ["O", 0.2171, 0.7721, 0.9078], ["Ga", 0.7345, 0.3698, 0.8172], ["Sr", 0.893, 0.7413, 0.7897], ["Ga", 0.0912, 0.5991, 0.8915], ["O", 0.3156, 0.708, 0.5914], ["Ga", 0.2062, 0.3264, 0.7529], ["O", 0.926, 0.5964, 0.8851], ["Sr", 0.344, 0.3381, 0.6179], ["Ga", 0.3264, 0.1187, 0.6666], ["Sr", 0.0037, 0.8553, 0.6715], ["Sr", 0.5953, 0.8798, 0.783], ["Ga", 0.6596, 0.175, 0.9494]]}, "structure_after_r2scan": {"lattice_angstrom": [[9.567, 5.524, 0.0], [-9.567, 5.524, 0.0], [0.0, 0.0, 50.59]], "sites_fractional": [["Ga", 0.981, 0.4975, 0.5545], ["Ga", 0.1419, 0.8064, 0.5525], ["Ga", 0.003, 0.9996, 0.5565], ["Ga", 0.1612, 0.3301, 0.5573], ["Ga", 0.326, 0.6641, 0.5568], ["Ga", 0.3366, 0.1656, 0.5585], ["Ga", 0.5054, 0.5075, 0.5589], ["Ga", 0.6761, 0.8424, 0.5565], ["Ga", 0.4905, 0.9888, 0.5481], ["Ga", 0.6772, 0.3304, 0.5544], ["Ga", 0.8512, 0.6696, 0.5498], ["Ga", 0.8343, 0.1884, 0.5537], ["N", 0.1615, 0.6552, 0.5405], ["N", 0.3206, 0.9872, 0.544], ["N", 0.1712, 0.1678, 0.5437], ["N", 0.3344, 0.4993, 0.5443], ["N", 0.5002, 0.8266, 0.5424], ["N", 0.5059, 0.3349, 0.5451], ["N", 0.6767, 0.6719, 0.5438], ["N", 0.8397, 0.0154, 0.5437], ["N", 0.6547, 0.1565, 0.5404], ["N", 0.8239, 0.4952, 0.5382], ["N", 0.0024, 0.8426, 0.5385], ["N", 0.0055, 0.3413, 0.5411], ["Ga", 0.1664, 0.6644, 0.5029], ["Ga", 0.3294, 0.9992, 0.5036], ["Ga", 0.167, 0.1671, 0.5049], ["Ga", 0.3328, 0.4991, 0.5052], ["Ga", 0.4999, 0.8299, 0.5033], ["Ga", 0.5011, 0.3345, 0.5052], ["Ga", 0.6669, 0.6665, 0.5044], ["Ga", 0.8352, 0.0026, 0.5046], ["Ga", 0.6668, 0.1668, 0.502], ["Ga", 0.8329, 0.4991, 0.5012], ["Ga", 0.0006, 0.8357, 0.5014], ["Ga", 0.0024, 0.3353, 0.5033], ["N", 0.0, 0.5, 0.4906], ["N", 0.1667, 0.8333, 0.4906], ["N", 0.0, 0.0, 0.4906], ["N", 0.1667, 0.3333, 0.4906], ["N", 0.3333, 0.6667, 0.4906], ["N", 0.3333, 0.1667, 0.4906], ["N", 0.5, 0.5, 0.4906], ["N", 0.6667, 0.8333, 0.4906], ["N", 0.5, 0.0, 0.4906], ["N", 0.6667, 0.3333, 0.4906], ["N", 0.8333, 0.6667, 0.4906], ["N", 0.8333, 0.1667, 0.4906], ["Ga", 0.0, 0.5, 0.4519], ["Ga", 0.1667, 0.8333, 0.4519], ["Ga", 0.0, 0.0, 0.4519], ["Ga", 0.1667, 0.3333, 0.4519], ["Ga", 0.3333, 0.6667, 0.4519], ["Ga", 0.3333, 0.1667, 0.4519], ["Ga", 0.5, 0.5, 0.4519], ["Ga", 0.6667, 0.8333, 0.4519], ["Ga", 0.5, 0.0, 0.4519], ["Ga", 0.6667, 0.3333, 0.4519], ["Ga", 0.8333, 0.6667, 0.4519], ["Ga", 0.8333, 0.1667, 0.4519], ["N", 0.1667, 0.6667, 0.4393], ["N", 0.3333, 1.0, 0.4393], ["N", 0.1667, 0.1667, 0.4393], ["N", 0.3333, 0.5, 0.4393], ["N", 0.5, 0.8333, 0.4393], ["N", 0.5, 0.3333, 0.4393], ["N", 0.6667, 0.6667, 0.4393], ["N", 0.8333, 1.0, 0.4393], ["N", 0.6667, 0.1667, 0.4393], ["N", 0.8333, 0.5, 0.4393], ["N", 0.0, 0.8333, 0.4393], ["N", 1.0, 0.3333, 0.4393], ["Ga", 0.1667, 0.6667, 0.4006], ["Ga", 0.3333, 1.0, 0.4006], ["Ga", 0.1667, 0.1667, 0.4006], ["Ga", 0.3333, 0.5, 0.4006], ["Ga", 0.5, 0.8333, 0.4006], ["Ga", 0.5, 0.3333, 0.4006], ["Ga", 0.6667, 0.6667, 0.4006], ["Ga", 0.8333, 1.0, 0.4006], ["Ga", 0.6667, 0.1667, 0.4006], ["Ga", 0.8333, 0.5, 0.4006], ["Ga", 0.0, 0.8333, 0.4006], ["Ga", 1.0, 0.3333, 0.4006], ["N", 0.0, 0.5, 0.3879], ["N", 0.1667, 0.8333, 0.3879], ["N", 0.0, 0.0, 0.3879], ["N", 0.1667, 0.3333, 0.3879], ["N", 0.3333, 0.6667, 0.3879], ["N", 0.3333, 0.1667, 0.3879], ["N", 0.5, 0.5, 0.3879], ["N", 0.6667, 0.8333, 0.3879], ["N", 0.5, 0.0, 0.3879], ["N", 0.6667, 0.3333, 0.3879], ["N", 0.8333, 0.6667, 0.3879], ["N", 0.8333, 0.1667, 0.3879], ["Ga", 0.0, 0.5, 0.3493], ["Ga", 0.1667, 0.8333, 0.3493], ["Ga", 0.0, 0.0, 0.3493], ["Ga", 0.1667, 0.3333, 0.3493], ["Ga", 0.3333, 0.6667, 0.3493], ["Ga", 0.3333, 0.1667, 0.3493], ["Ga", 0.5, 0.5, 0.3493], ["Ga", 0.6667, 0.8333, 0.3493], ["Ga", 0.5, 0.0, 0.3493], ["Ga", 0.6667, 0.3333, 0.3493], ["Ga", 0.8333, 0.6667, 0.3493], ["Ga", 0.8333, 0.1667, 0.3493], ["N", 0.1667, 0.6667, 0.3366], ["N", 0.3333, 1.0, 0.3366], ["N", 0.1667, 0.1667, 0.3366], ["N", 0.3333, 0.5, 0.3366], ["N", 0.5, 0.8333, 0.3366], ["N", 0.5, 0.3333, 0.3366], ["N", 0.6667, 0.6667, 0.3366], ["N", 0.8333, 1.0, 0.3366], ["N", 0.6667, 0.1667, 0.3366], ["N", 0.8333, 0.5, 0.3366], ["N", 0.0, 0.8333, 0.3366], ["N", 1.0, 0.3333, 0.3366], ["H", 0.3333, 1.0, 0.3164], ["H", 0.1667, 0.1667, 0.3164], ["H", 0.3333, 0.5, 0.3164], ["H", 0.5, 0.8333, 0.3164], ["H", 0.6667, 0.6667, 0.3164], ["H", 0.6667, 0.1667, 0.3164], ["H", 0.8333, 0.5, 0.3164], ["H", 0.0, 0.8333, 0.3164], ["H", 1.0, 0.3333, 0.3164], ["Ga", 0.0144, 0.5242, 0.9988], ["Ga", 0.1661, 0.8164, 0.9995], ["Ga", 0.0028, 0.0, 0.0036], ["Ga", 0.1685, 0.3381, 0.9987], ["Ga", 0.3532, 0.6685, 0.0039], ["Ga", 0.3171, 0.1504, 0.9979], ["Ga", 0.5014, 0.5157, 0.0012], ["Ga", 0.6524, 0.8173, 0.0015], ["Ga", 0.4992, 0.0002, 0.9986], ["Ga", 0.6607, 0.3335, 0.9993], ["Ga", 0.8347, 0.6681, 0.9964], ["Ga", 0.8296, 0.1728, 0.9987], ["N", 0.1842, 0.6664, 0.0154], ["N", 0.3294, 0.992, 0.0119], ["N", 0.1624, 0.1693, 0.0132], ["N", 0.3316, 0.4956, 0.0149], ["N", 0.5052, 0.8428, 0.0147], ["N", 0.4895, 0.3337, 0.0101], ["N", 0.6752, 0.6665, 0.0143], ["N", 0.829, 0.9963, 0.0097], ["N", 0.6629, 0.1682, 0.0129], ["N", 0.8356, 0.5026, 0.0108], ["N", 0.0033, 0.832, 0.0115], ["N", 0.0004, 0.3417, 0.0105], ["Ga", 0.1683, 0.6663, 0.0526], ["Ga", 0.3331, 0.9986, 0.0505], ["Ga", 0.1677, 0.1686, 0.0515], ["Ga", 0.3326, 0.4987, 0.0525], ["Ga", 0.5003, 0.8356, 0.0525], ["Ga", 0.4979, 0.3332, 0.05], ["Ga", 0.6684, 0.6662, 0.052], ["Ga", 0.8318, 1.0, 0.0508], ["Ga", 0.6656, 0.1667, 0.0509], ["Ga", 0.8335, 0.5003, 0.0501], ["Ga", 1.0, 0.8317, 0.051], ["Ga", 0.0007, 0.3356, 0.0499], ["N", 0.0, 0.5, 0.064], ["N", 0.1667, 0.8333, 0.064], ["N", 0.0, 0.0, 0.064], ["N", 0.1667, 0.3333, 0.064], ["N", 0.3333, 0.6667, 0.064], ["N", 0.3333, 0.1667, 0.064], ["N", 0.5, 0.5, 0.064], ["N", 0.6667, 0.8333, 0.064], ["N", 0.5, 0.0, 0.064], ["N", 0.6667, 0.3333, 0.064], ["N", 0.8333, 0.6667, 0.064], ["N", 0.8333, 0.1667, 0.064], ["Ga", 0.0, 0.5, 0.1027], ["Ga", 0.1667, 0.8333, 0.1027], ["Ga", 0.0, 0.0, 0.1027], ["Ga", 0.1667, 0.3333, 0.1027], ["Ga", 0.3333, 0.6667, 0.1027], ["Ga", 0.3333, 0.1667, 0.1027], ["Ga", 0.5, 0.5, 0.1027], ["Ga", 0.6667, 0.8333, 0.1027], ["Ga", 0.5, 0.0, 0.1027], ["Ga", 0.6667, 0.3333, 0.1027], ["Ga", 0.8333, 0.6667, 0.1027], ["Ga", 0.8333, 0.1667, 0.1027], ["N", 0.1667, 0.6667, 0.1153], ["N", 0.3333, 1.0, 0.1153], ["N", 0.1667, 0.1667, 0.1153], ["N", 0.3333, 0.5, 0.1153], ["N", 0.5, 0.8333, 0.1153], ["N", 0.5, 0.3333, 0.1153], ["N", 0.6667, 0.6667, 0.1153], ["N", 0.8333, 1.0, 0.1153], ["N", 0.6667, 0.1667, 0.1153], ["N", 0.8333, 0.5, 0.1153], ["N", 0.0, 0.8333, 0.1153], ["N", 1.0, 0.3333, 0.1153], ["Ga", 0.1667, 0.6667, 0.154], ["Ga", 0.3333, 1.0, 0.154], ["Ga", 0.1667, 0.1667, 0.154], ["Ga", 0.3333, 0.5, 0.154], ["Ga", 0.5, 0.8333, 0.154], ["Ga", 0.5, 0.3333, 0.154], ["Ga", 0.6667, 0.6667, 0.154], ["Ga", 0.8333, 1.0, 0.154], ["Ga", 0.6667, 0.1667, 0.154], ["Ga", 0.8333, 0.5, 0.154], ["Ga", 0.0, 0.8333, 0.154], ["Ga", 1.0, 0.3333, 0.154], ["N", 0.0, 0.5, 0.1667], ["N", 0.1667, 0.8333, 0.1667], ["N", 0.0, 0.0, 0.1667], ["N", 0.1667, 0.3333, 0.1667], ["N", 0.3333, 0.6667, 0.1667], ["N", 0.3333, 0.1667, 0.1667], ["N", 0.5, 0.5, 0.1667], ["N", 0.6667, 0.8333, 0.1667], ["N", 0.5, 0.0, 0.1667], ["N", 0.6667, 0.3333, 0.1667], ["N", 0.8333, 0.6667, 0.1667], ["N", 0.8333, 0.1667, 0.1667], ["Ga", 0.0, 0.5, 0.2054], ["Ga", 0.1667, 0.8333, 0.2054], ["Ga", 0.0, 0.0, 0.2054], ["Ga", 0.1667, 0.3333, 0.2054], ["Ga", 0.3333, 0.6667, 0.2054], ["Ga", 0.3333, 0.1667, 0.2054], ["Ga", 0.5, 0.5, 0.2054], ["Ga", 0.6667, 0.8333, 0.2054], ["Ga", 0.5, 0.0, 0.2054], ["Ga", 0.6667, 0.3333, 0.2054], ["Ga", 0.8333, 0.6667, 0.2054], ["Ga", 0.8333, 0.1667, 0.2054], ["N", 0.1667, 0.6667, 0.218], ["N", 0.3333, 1.0, 0.218], ["N", 0.1667, 0.1667, 0.218], ["N", 0.3333, 0.5, 0.218], ["N", 0.5, 0.8333, 0.218], ["N", 0.5, 0.3333, 0.218], ["N", 0.6667, 0.6667, 0.218], ["N", 0.8333, 1.0, 0.218], ["N", 0.6667, 0.1667, 0.218], ["N", 0.8333, 0.5, 0.218], ["N", 0.0, 0.8333, 0.218], ["N", 1.0, 0.3333, 0.218], ["H", 0.3333, 1.0, 0.2382], ["H", 0.1667, 0.1667, 0.2382], ["H", 0.3333, 0.5, 0.2382], ["H", 0.5, 0.8333, 0.2382], ["H", 0.6667, 0.6667, 0.2382], ["H", 0.6667, 0.1667, 0.2382], ["H", 0.8333, 0.5, 0.2382], ["H", 0.0, 0.8333, 0.2382], ["H", 1.0, 0.3333, 0.2382], ["O", 0.1135, 0.7071, 0.7081], ["Sr", 0.2569, 0.7313, 0.669], ["O", 0.3954, 0.3086, 0.6667], ["Sr", 0.4964, 0.7609, 0.6199], ["O", 0.3154, 0.2817, 0.8369], ["O", 0.628, 0.2724, 0.8497], ["Sr", 0.4594, 0.6086, 0.7388], ["Ga", 0.9896, 0.0177, 0.897], ["O", 0.2708, 0.5266, 0.647], ["Sr", 0.5897, 0.193, 0.6367], ["Sr", 0.1819, 0.1533, 0.8009], ["O", 0.089, 0.6799, 0.9708], ["Ga", 0.1917, 0.8646, 0.8016], ["Ga", 0.4827, 0.1319, 0.781], ["O", 0.8186, 0.6816, 0.9612], ["Sr", 0.4853, 0.4808, 0.8117], ["O", 0.2713, 0.4102, 0.9071], ["Ga", 0.4452, 0.5533, 0.8965], ["Sr", 0.823, 0.9842, 0.8435], ["Sr", 0.147, 0.9379, 0.7388], ["O", 0.987, 0.6688, 0.5771], ["Sr", 0.4606, 0.9396, 0.9029], ["O", 0.0652, 0.906, 0.819], ["Ga", 0.8127, 0.2616, 0.6836], ["O", 0.2913, 0.0246, 0.7808], ["Sr", 0.4471, 0.7574, 0.845], ["O", 0.4728, 0.7232, 0.9096], ["O", 0.4144, 0.7977, 0.7456], ["O", 0.8215, 0.3266, 0.5779], ["Sr", 0.6853, 0.7622, 0.9352], ["O", 0.1199, 0.3092, 0.5929], ["Sr", 0.0293, 0.5595, 0.8181], ["Sr", 0.1803, 0.9286, 0.6139], ["Ga", 0.9299, 0.5637, 0.709], ["O", 0.3818, 0.0199, 0.8648], ["O", 0.6446, 0.7753, 0.8184], ["O", 0.2279, 0.4362, 0.7222], ["O", 0.5134, 0.8271, 0.6778], ["O", 0.8991, 0.8686, 0.8746], ["O", 0.6741, 0.0278, 0.6349], ["Sr", 0.7764, 0.6958, 0.6067], ["O", 0.3535, 0.1551, 0.594], ["O", 0.5778, 0.5134, 0.9118], ["O", 0.6281, 0.3092, 0.9637], ["O", 0.1808, 0.072, 0.9003], ["Sr", 0.2425, 0.5925, 0.9359], ["Sr", 0.8721, 0.0257, 0.7325], ["Ga", 0.5316, 0.0758, 0.8427], ["O", 0.8213, 0.094, 0.6873], ["Sr", 0.7787, 0.4839, 0.9305], ["O", 0.7756, 0.5516, 0.8226], ["Sr", 0.5079, 0.2987, 0.713], ["O", 0.253, 0.7764, 0.8245], ["Ga", 0.6898, 0.9426, 0.665], ["O", 0.9164, 0.8442, 0.717], ["O", 0.6282, 0.2107, 0.6851], ["O", 0.0638, 0.4953, 0.862], ["O", 0.7101, 0.763, 0.7561], ["O", 0.0427, 0.6839, 0.6403], ["O", 0.8328, 0.5821, 0.6813], ["O", 0.625, 0.0008, 0.861], ["Ga", 0.8734, 0.5239, 0.6495], ["Sr", 0.3401, 0.2865, 0.9374], ["O", 0.0515, 0.3837, 0.7714], ["O", 0.2362, 0.0801, 0.9658], ["Sr", 0.1344, 0.8745, 0.864], ["O", 0.2971, 0.0651, 0.7031], ["O", 0.8375, 0.3357, 0.8053], ["O", 0.0714, 0.73, 0.7777], ["O", 0.8008, 0.1069, 0.7701], ["Ga", 0.7649, 0.6812, 0.7297], ["Sr", 0.1595, 0.3384, 0.8607], ["Sr", 0.4807, 0.9805, 0.7113], ["O", 0.466, 0.5572, 0.8607], ["Sr", 0.0829, 0.872, 0.9382], ["O", 0.5341, 0.0455, 0.8072], ["O", 0.5486, 0.1548, 0.747], ["O", 0.7587, 0.8233, 0.6506], ["Sr", 0.7312, 0.631, 0.8649], ["O", 0.6933, 0.8582, 0.5917], ["O", 0.3448, 0.9954, 0.6501], ["Ga", 0.9244, 0.2356, 0.7934], ["O", 0.5158, 0.5376, 0.5947], ["O", 0.6442, 0.1874, 0.9146], ["Sr", 0.5994, 0.5611, 0.6663], ["O", 0.995, 0.447, 0.9198], ["O", 0.8321, 0.5615, 0.7396], ["Sr", 0.171, 0.6235, 0.7484], ["O", 0.6018, 0.5573, 0.7122], ["Sr", 0.8964, 0.06, 0.6171], ["Sr", 0.999, 0.237, 0.9326], ["Sr", 0.79, 0.3297, 0.7552], ["O", 0.5056, 0.9892, 0.9624], ["O", 0.8117, 0.1813, 0.9631], ["O", 0.899, 0.3674, 0.6526], ["Sr", 0.1764, 0.3394, 0.6793], ["O", 0.5617, 0.3168, 0.7924], ["O", 0.2003, 0.3665, 0.9636], ["Sr", 0.8127, 0.2697, 0.8782], ["O", 0.922, 0.9691, 0.9313], ["O", 0.9983, 0.1929, 0.8211], ["Sr", 0.0979, 0.5016, 0.6147], ["O", 0.3361, 0.4261, 0.7746], ["O", 0.9928, 0.945, 0.5909], ["O", 0.5074, 0.6713, 0.9766], ["Sr", 0.412, 0.2463, 0.8733], ["O", 0.911, 0.3851, 0.711], ["O", 0.1256, 0.078, 0.6511], ["O", 0.103, 0.1447, 0.7517], ["O", 0.7131, 0.4828, 0.632], ["O", 0.955, 0.1567, 0.8852], ["O", 0.1926, 0.7519, 0.9052], ["Ga", 0.6967, 0.3622, 0.8177], ["Sr", 0.851, 0.7435, 0.7926], ["Ga", 0.0474, 0.5791, 0.8925], ["O", 0.3019, 0.6994, 0.5911], ["Ga", 0.1773, 0.3366, 0.7536], ["O", 0.8899, 0.5932, 0.889], ["Sr", 0.3262, 0.3355, 0.6178], ["Ga", 0.2923, 0.1099, 0.668], ["Sr", 0.9739, 0.8433, 0.6725], ["Sr", 0.5933, 0.8918, 0.7806], ["Ga", 0.6449, 0.1607, 0.9499]]}, "definitions": "The barrier for holes is the channel's valence edge less the insulator's, and that for electrons is the insulator's conduction edge less the channel's. By our own rule, the glass's valence edge passes over one filled level for every 20 anions, which in oxides usually puts it 0.2 to 0.7 eV under the highest, and with nitrogen can put it further. Its conduction edge passes over up to as many empty levels that are spread over fewer than ten atoms.", "run_times": ["r²SCAN and HSE06 on the channel's crystal (4 atoms): 11 s on 16 vCPUs (Intel Xeon).", "melt, quench and vibrations of the glass with PET-MAD, 6 runs (101 atoms): 929 to 975 s each on 4 vCPUs (Intel Xeon).", "r²SCAN relaxation of the glass in the DFT code, 6 runs (101 atoms): 271 to 948 s each on 16 vCPUs (Intel Xeon).", "levels of the glass in the DFT code, once with HSE06 and twice with dielectric-dependent PBE0, 6 runs (101 atoms): 390 to 1,043 s each on 16 vCPUs (Intel Xeon).", "melt and quench of the insulator on the channel with PET-MAD, 10 runs (291 atoms): 673 to 2,054 s each on 16 vCPUs (AMD EPYC, Intel Xeon).", "r²SCAN relaxation of the stack in the DFT code, 10 runs (381 atoms): 412 to 1,429 s each on 16 vCPUs (AMD EPYC, Intel Xeon)."]}